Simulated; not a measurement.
{"material": "amorphous Al₅₄Hf₂₅Si₂₁ oxide", "family": "amorphous high-κ oxides", "design": {"base": "Al", "second": "Si", "second_percent": 21, "third": "Hf", "third_percent": 25, "fourth": null, "fourth_percent": 0, "nitrogen": 0}, "nominal_atomic_percent": {"Al": 19.78, "Hf": 9.16, "O": 63.37, "Si": 7.69}, "method": "One cell of this glass, which learned potentials quenched from the melt and DFT then relaxed. One cell's values scatter about the glass's. Springs kept the hot anions from pairing. So fast a quench leaves more disorder than a real glass has, and the composition may really crystallise or unmix. VASP then calculated the cells in r²SCAN+rVV10 at one k-point, without spin. A cell counts as relaxed if no force is over 0.15 eV/Å. A learned potential proposes how the ions follow a strain or a field, and directions in which it slides are pinned. That can leave one cell's modulus a fifth too high. The moduli are Voigt's averages, an upper bound. Neighbours are counted within 1.32 times the cation's usual distance to its three nearest anions, and their means are over the cations. The mean bond length averages each kind of bond's median. The formation energy is from the elements' crystals and molecules, whose runs had their own cutoff and k-meshes, with no correction. The electrons' responses are plain r²SCAN's. The spectrum is of independent electrons on a finer mesh, with the empty bands raised by HSE06's shift. Tauc's line is fitted where α is 30,000 to 200,000 per cm, and no gap is given where it ends well below the cells' lowest transitions. The index is at 633 nm, from ε∞ in a finite field, with that spectrum's dispersion.", "check_against_measurements": {"summary": "Against measurements on dense films and bulk glasses of oxides and oxynitrides, this method's mean error, and its root-mean-square error in a change, were: density 1% low and 5% (45 cases); Young's modulus 18% low and 21% (29 cases); index 1% high and 3% (34 cases); dielectric constant κ 3% low and 37% (76 cases); Tauc gap 13% low and 23% (31 cases, and 1 with no value). Over amorphous materials of all sorts, they were 1% high and 2% for 50 bond lengths, and 1% high and 13% for 53 coordination numbers. No formation energy or thermal conductivity was compared.", "properties": {"density": {"bar": "met", "least_change_taken_as_resolved": "12%"}, "Young's modulus": {"bar": "missed, with an error in a change of 21% (23% among films), against a bar of 11% and 64% for predicting no change", "least_change_taken_as_resolved": "26%"}, "refractive index": {"bar": "missed, with an error in a change of 4.1% among films, against a bar of 3.5% and 19% for predicting no change", "least_change_taken_as_resolved": "7%"}, "dielectric constant κ": {"bar": "missed, with an error in a change of 37% (45% among films), against a bar of 15% and 90% for predicting no change", "least_change_taken_as_resolved": "57%"}, "Tauc gap": {"bar": "missed, with an error in a change of 23%, against a bar of 9% and 39% for predicting no change", "least_change_taken_as_resolved": "26%"}, "mean bond length": {"bar": "missed, with an error in a change of 2.7% among films, against a bar of 2% and 22% for predicting no change", "least_change_taken_as_resolved": "4%"}, "mean coordination number": {"bar": "missed, with an error in a change of 13% (15% among films), against a bar of 10% and 69% for predicting no change", "least_change_taken_as_resolved": "17%"}}}, "atoms_in_the_cell": {"Al": 20, "Hf": 9, "O": 64, "Si": 8}, "density_g_per_cm3": 4.614, "youngs_modulus_gpa": 127.002, "mean_coordination": 4.811, "mean_bond_length_angstrom": 1.872, "formation_energy_ev_per_atom": -3.26, "static_dielectric_constant": 8.772, "refractive_index": 1.738, "tauc_gap_ev": 5.704, "bulk_modulus_gpa": 99.413, "shear_modulus_gpa": 49.337, "electronic_dielectric_constant": 2.964, "hse06_gap_between_levels_at_gamma_ev": 5.512, "failures": [], "structure_from_the_learned_potential": {"cubic_cell_side_angstrom": 10.701, "positions_angstrom": {"Al": [[0.725, 8.898, 4.604], [7.361, 3.703, 9.172], [3.686, 7.367, 0.804], [6.396, 2.989, 6.331], [9.244, 8.0, 8.726], [10.582, 6.149, 2.965], [7.648, 0.23, 3.89], [2.814, 4.85, 3.969], [2.557, 4.282, 9.03], [3.015, 9.419, 6.761], [0.958, 10.54, 8.296], [6.686, 6.592, 10.517], [9.322, 4.013, 6.709], [5.172, 6.02, 8.332], [4.751, 8.862, 9.051], [9.754, 7.174, 5.829], [5.643, 2.027, 0.196], [3.057, 1.396, 8.947], [1.192, 0.251, 0.869], [6.066, 0.998, 8.118]], "Hf": [[6.932, 9.632, 1.47], [3.928, 8.21, 3.989], [6.556, 8.576, 6.314], [1.662, 6.992, 8.166], [8.977, 2.178, 1.059], [1.866, 2.088, 6.107], [7.496, 7.037, 3.426], [9.169, 10.515, 6.582], [9.932, 5.42, 9.97]], "O": [[5.515, 0.439, 0.942], [7.331, 2.456, 10.485], [4.752, 1.407, 9.439], [1.656, 0.61, 9.811], [7.436, 10.245, 5.593], [5.68, 7.435, 9.331], [0.845, 10.208, 3.533], [3.922, 6.137, 4.63], [4.574, 9.781, 5.648], [2.843, 0.374, 1.463], [6.341, 5.107, 9.456], [1.029, 5.137, 3.904], [3.707, 8.176, 7.826], [0.024, 7.536, 9.753], [8.065, 7.438, 5.362], [7.941, 9.818, 10.456], [2.999, 7.608, 2.367], [8.377, 6.793, 9.876], [3.295, 4.447, 2.419], [8.894, 5.886, 2.782], [0.338, 3.569, 6.588], [3.478, 5.624, 8.394], [9.875, 5.354, 5.621], [5.688, 9.954, 8.116], [0.246, 0.852, 6.988], [10.23, 9.037, 5.898], [5.189, 4.103, 5.837], [7.877, 0.877, 2.135], [4.237, 9.073, 0.104], [6.431, 5.495, 4.067], [9.493, 4.045, 0.59], [8.925, 4.266, 8.507], [9.947, 9.877, 8.733], [2.383, 3.979, 5.442], [5.321, 3.371, 1.169], [5.809, 7.938, 4.476], [0.03, 1.291, 1.955], [3.408, 1.326, 5.006], [0.722, 9.279, 0.878], [1.454, 8.963, 7.749], [9.69, 1.15, 10.276], [0.831, 2.039, 4.394], [4.849, 9.455, 2.537], [0.369, 6.521, 1.296], [10.105, 6.967, 7.592], [1.015, 5.145, 9.13], [6.382, 2.831, 8.087], [6.786, 7.576, 1.331], [3.151, 3.813, 10.572], [2.758, 0.355, 7.505], [5.75, 6.465, 6.681], [4.686, 5.932, 0.694], [2.328, 7.366, 10.402], [9.329, 0.681, 4.413], [5.598, 1.378, 6.422], [5.94, 0.823, 3.961], [7.821, 9.236, 3.138], [8.084, 8.762, 7.615], [8.073, 3.083, 6.006], [2.538, 2.816, 8.09], [2.372, 8.728, 5.209], [1.508, 6.176, 6.379], [7.943, 0.718, 8.25], [10.629, 7.451, 4.132]], "Si": [[0.894, 7.776, 0.41], [8.782, 0.08, 9.488], [0.858, 4.867, 5.626], [4.098, 4.392, 1.054], [4.175, 10.27, 1.312], [4.857, 0.662, 5.138], [5.38, 5.59, 5.272], [0.072, 0.9, 3.614]]}}, "structure_relaxed_by_dft": {"cubic_cell_side_angstrom": 10.69, "positions_angstrom": {"Al": [[0.716, 8.888, 4.606], [7.366, 3.685, 9.167], [3.682, 7.358, 0.807], [6.389, 2.978, 6.315], [9.234, 8.002, 8.722], [10.575, 6.142, 2.964], [7.639, 0.23, 3.89], [2.814, 4.841, 3.971], [2.563, 4.281, 9.026], [3.009, 9.41, 6.756], [0.952, 10.533, 8.289], [6.689, 6.588, 10.513], [9.308, 3.997, 6.686], [5.187, 6.003, 8.331], [4.758, 8.853, 9.043], [9.743, 7.16, 5.839], [5.64, 2.019, 0.197], [3.054, 1.397, 8.937], [1.175, 0.27, 0.859], [6.062, 0.997, 8.106]], "Hf": [[6.921, 9.628, 1.482], [3.92, 8.196, 3.993], [6.549, 8.568, 6.313], [1.675, 6.991, 8.164], [8.96, 2.191, 1.069], [1.865, 2.084, 6.111], [7.497, 7.039, 3.423], [9.156, 10.509, 6.576], [9.915, 5.424, 9.912]], "O": [[5.505, 0.441, 0.948], [7.329, 2.419, 10.459], [4.748, 1.402, 9.426], [1.651, 0.62, 9.795], [7.426, 10.231, 5.585], [5.68, 7.423, 9.322], [0.827, 10.2, 3.535], [3.913, 6.135, 4.631], [4.569, 9.761, 5.65], [2.83, 0.372, 1.456], [6.354, 5.097, 9.457], [1.036, 5.136, 3.902], [3.706, 8.169, 7.82], [0.028, 7.533, 9.739], [8.058, 7.431, 5.362], [7.921, 9.804, 10.446], [2.984, 7.602, 2.368], [8.369, 6.805, 9.87], [3.304, 4.431, 2.427], [8.891, 5.875, 2.773], [0.338, 3.564, 6.589], [3.492, 5.616, 8.393], [9.863, 5.345, 5.615], [5.688, 9.943, 8.1], [0.247, 0.854, 6.98], [10.223, 9.018, 5.911], [5.184, 4.094, 5.825], [7.869, 0.869, 2.13], [4.238, 9.062, 0.101], [6.417, 5.5, 4.052], [9.451, 4.053, 0.541], [8.906, 4.261, 8.466], [9.935, 9.87, 8.724], [2.39, 3.974, 5.446], [5.338, 3.369, 1.171], [5.804, 7.935, 4.47], [0.029, 1.305, 1.953], [3.392, 1.306, 4.995], [0.701, 9.288, 0.863], [1.453, 8.958, 7.744], [9.682, 1.145, 10.284], [0.825, 2.053, 4.396], [4.84, 9.429, 2.53], [0.375, 6.527, 1.304], [10.081, 6.937, 7.601], [1.03, 5.148, 9.119], [6.379, 2.83, 8.071], [6.779, 7.567, 1.34], [3.154, 3.795, 10.565], [2.752, 0.362, 7.49], [5.745, 6.456, 6.676], [4.679, 5.923, 0.693], [2.328, 7.37, 10.39], [9.317, 0.689, 4.415], [5.59, 1.37, 6.41], [5.929, 0.807, 3.948], [7.819, 9.223, 3.147], [8.08, 8.757, 7.609], [8.065, 3.06, 5.969], [2.537, 2.818, 8.082], [2.364, 8.738, 5.205], [1.51, 6.183, 6.372], [7.936, 0.719, 8.238], [10.614, 7.438, 4.139]], "Si": [[0.89, 7.778, 0.412], [8.77, 0.082, 9.488], [0.862, 4.863, 5.628], [4.105, 4.382, 1.059], [4.165, 10.258, 1.311], [4.847, 0.652, 5.128], [5.373, 5.586, 5.267], [0.07, 0.913, 3.61]]}}, "run_times": ["melt and quench on the learned potential PET-MAD-S 1.6 (with VASP's single points, to correct its pressure), 6 runs (101 atoms): 3,463 to 6,765 s each on 4 vCPUs (AMD EPYC, Intel Xeon).", "r²SCAN+rVV10 relaxation in VASP, 6 runs (101 atoms): 186 to 276 s each on 16 vCPUs (AMD EPYC, Intel Xeon).", "r²SCAN response to a field in VASP, 4 runs (101 atoms): 1,013 to 1,262 s each on 16 vCPUs (AMD EPYC).", "r²SCAN+rVV10 force constants in VASP, 4 runs (101 atoms): 385 to 660 s each on 16 vCPUs (AMD EPYC, Intel Xeon).", "r²SCAN+rVV10 elastic constants in VASP, 6 runs (101 atoms): 467 to 1,251 s each on 16 vCPUs (AMD EPYC, Intel Xeon).", "HSE06 levels in VASP, 4 runs (101 atoms): 160 to 242 s each on 16 vCPUs (AMD EPYC).", "r²SCAN optical spectrum in VASP, 4 runs (101 atoms): 372 to 885 s each on 16 vCPUs (AMD EPYC, Intel Xeon)."]}